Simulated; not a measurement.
{"formula": "SrRhPt", "space_group": "Imma", "property": "surface energy and work function", "of": {"face": "(0 1 1)", "termination": "half a plane of Pt, with Sr at 0.56 Å beneath it as cut"}, "method": {"name": "r²SCAN on a slab", "program": "dft", "known_error": "In our r²SCAN tests, work functions were 0.2 eV too low on average and up to 0.7 (37 faces of 16 crystals), and five elements' mean surface energies within 21% of measurement; compounds' are untested."}, "notes": ["The surface stress is rough: in our test on one face of a metal, it went from 0.8 to 1.9 N/m with the mesh and the thickness.", "The cut leaves half of one plane on each side, and a face that ends in a whole plane can have very different values.", "The cut breaks 19.3 Sr–Pt (3.20 to 3.22 Å), 15.4 Sr–Rh (3.21 Å), 11.6 Sr–Sr (3.35 to 3.36 Å), 7.7 Rh–Pt (2.74 Å) and 3.9 Pt–Pt (2.74 Å) bonds per nm², for the two new faces together.", "The slab is bare and stoichiometric. A learned potential (PET-OMat) chose its cut and starting positions, from which r²SCAN relaxed it. A reconstruction may have been missed, and no other thickness was tried.", "The values leave out spin–orbit coupling."], "structure": {"cell": {"a": 5.46, "b": 5.47, "c": 7.77}, "sites": [["Sr", "4e", 0, 0.25, 0.6241], ["Rh", "4c", 0.25, 0.25, 0.25], ["Pt", "4a", 0, 0, 0]], "relaxed_in": "r²SCAN", "starting_structure": "a calculated one from the Alexandria database", "slab": {"atoms": 36, "thickness_A": 13.4, "surface_cell": {"a": 5.46, "b": 9.5, "gamma": 90.0}}}, "values": {"surface_energy_J_per_m2": 1.29, "work_function_eV": 2.5, "tensile_surface_stress_averaged_over_directions_N_per_m": 2.6, "outer_atoms_move_out_from_slab_middle_A": {"Pt": -0.16}}, "ground_state": {"method": "r²SCAN", "program": "dft", "energy_above_hull_meV_per_atom": 0, "magnetic_order": "none"}, "notes_on_the_results": {"notes": ["Another cut of this face gives 1.31 J/m², as the mean of its two sides."]}, "run_times": {"this_property": ["The learned potential PET-OMat, first guess at the structure, which DFT may not use (6 atoms): 9 s on 4 vCPUs (AMD EPYC).", "The learned potential PET-OMat, screening and relaxations of candidate slabs, 3 runs (at most 112 atoms): from 45 s (1 face) to 4.3 min (12 faces) on 16 vCPUs (AMD EPYC), summing to 6.1 min.", "r²SCAN relaxation in a fixed cell, 7 runs (cell with vacuum): from 40 s (36 atoms, 28 k-points, 5 steps) to 1.7 min (48 atoms, 28 k-points, 5 steps) on 16 vCPUs, summing to 7.8 min.", "r²SCAN single point, 12 runs: from 21 s (18 atoms, 100 k-points, cell with vacuum) to 2.0 min (48 atoms, 60 k-points, cell with vacuum) on 16 vCPUs, summing to 9.8 min.", "r²SCAN single point, 2 runs (6 atoms, 1,500 k-points): 55 to 86 s each on 4 vCPUs (Intel Xeon).", "Together these used 6.5 vCPU-hours.", "These runs were for 7 cuts of its faces together."]}}